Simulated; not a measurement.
{"formula": "MgZn2BeO4", "space_group": "I-42m", "property": "phonon spectrum", "method": {"name": "harmonic phonons by finite displacements in r²SCAN", "program": "The DFT code for the forces and phonopy 4.13 for the interpolation, with our own scripts for the force constants and sums", "known_error": "In our tests of r²SCAN on insulators without moments, the highest optical frequency at Γ, without any longitudinal shift, was typically 1.3% from the measured one (91 crystals) and the entropy at 298 K 1.2% (62), with nine in ten within about 6 and 4%, but one soft polar mode was 30% too low."}, "notes": ["The force constants are from frozen waves at 10 distinct wavevectors, on a superlattice that is at least 12 Å across.", "The LO–TO splitting is from Born charges and ε∞ found by perturbation theory with r²SCAN.", "The optical frequencies at Γ are without the shift of the longitudinal modes.", "The sums over the modes are given whether or not the crystal survives to each temperature, and leave out anharmonicity and thermal expansion.", "An instability between the calculated wavevectors could be missed, as could a weak one to a uniform strain.", "The Debye temperature is that of a Debye spectrum with the same mean frequency, and can lie far from the usual one, which rests on the sound waves.", "The dispersion's lines are in the reciprocal axes of the conventional cell, and run from Γ up to the wave that doubles the primitive cell. A point with * is interpolated, which is least sure for the lowest branches, and can make a real mode imaginary. At ζ = 0 the longitudinal modes have their shift for that direction.", "Wavevectors q are in the reciprocal axes of the conventional cell.", "The remaining notes are on the crystal's structure and ground state.", "The gap in r²SCAN is typically 20 to 30% too narrow, by our tests."], "structure": {"cell": {"a": 4.387, "c": 8.591}, "sites": [["Mg", "2a", 0, 0, 0], ["Zn", "4d", 0, 0.5, 0.25], ["Be", "2b", 0, 0, 0.5], ["O", "8i", 0.2212, 0.2212, 0.3888]], "relaxed_in": "r²SCAN", "starting_structure": "a calculated one from the Alexandria database"}, "values": {"has_imaginary_modes": false, "highest_frequency_cm-1": 805, "optical_frequencies_at_gamma_cm-1": [171, 193, 193, 216, 216, 320, 386, 413, 413, 508, 508, 524, 524, 525, 532, 547, 564, 606, 649, 655, 655], "highest_longitudinal_frequency_at_gamma_cm-1": 805, "frequencies_at_zone_boundary_cm-1": {"q = (1/2, 1/2, 0)": [98, 103, 119, 136, 170, 199, 210, 212, 316, 411, 430, 437, 443, 473, 505, 506, 516, 551, 560, 597, 615, 665, 684, 726], "q = (0, 0, 1)": [117, 117, 144, 155, 155, 192, 220, 220, 267, 412, 434, 434, 496, 501, 501, 511, 511, 526, 554, 592, 630, 672, 672, 804], "q = (1/2, 0, 1/2)": [123, 126, 139, 140, 169, 175, 264, 303, 311, 382, 403, 413, 466, 466, 497, 510, 535, 546, 569, 581, 637, 656, 681, 758]}, "dispersion_cm-1": {"(ζ, 0, 0)": {"ζ = 0": [0, 0, 0, 171, 193, 193, 216, 221, 320, 386, 413, 470, 508, 523, 524, 525, 532, 532, 547, 564, 606, 649, 655, 791], "ζ = 1/4*": [69, 77, 120, 156, 166, 192, 240, 246, 317, 393, 413, 440, 479, 487, 502, 532, 548, 550, 560, 567, 617, 642, 667, 781], "ζ = 1/2": [110, 128, 133, 143, 173, 180, 267, 303, 306, 389, 398, 412, 460, 474, 489, 530, 545, 547, 554, 564, 639, 651, 696, 755], "ζ = 3/4*": [112, 125, 143, 158, 163, 181, 230, 269, 285, 400, 429, 434, 473, 478, 494, 519, 522, 533, 546, 577, 639, 665, 713, 761], "ζ = 1": [117, 117, 144, 155, 155, 192, 220, 220, 267, 412, 434, 434, 496, 501, 501, 511, 511, 526, 554, 592, 630, 672, 672, 804]}, "(ζ, ζ, 0)": {"ζ = 0": [0, 0, 0, 171, 193, 193, 216, 221, 320, 386, 413, 470, 508, 523, 524, 525, 532, 532, 547, 564, 606, 649, 655, 791], "ζ = 1/8*": [39, 63, 94, 161, 186, 187, 214, 246, 320, 390, 415, 454, 486, 497, 514, 523, 539, 545, 565, 569, 610, 647, 660, 785], "ζ = 1/4": [75, 119, 137, 157, 162, 170, 212, 294, 304, 401, 411, 420, 474, 481, 509, 516, 522, 552, 576, 580, 615, 646, 670, 769], "ζ = 3/8*": [101, 112, 128, 144, 160, 200, 211, 236, 315, 408, 426, 429, 452, 486, 490, 507, 520, 550, 570, 592, 616, 655, 680, 743], "ζ = 1/2": [98, 103, 119, 136, 170, 199, 210, 212, 316, 411, 430, 437, 443, 473, 505, 506, 516, 551, 560, 597, 615, 665, 684, 726]}, "(0, 0, ζ)": {"ζ = 0": [0, 0, 0, 171, 193, 193, 216, 216, 321, 413, 413, 465, 508, 508, 524, 524, 525, 532, 549, 564, 606, 655, 655, 805], "ζ = 1/4*": [43, 43, 62, 167, 187, 187, 217, 217, 315, 416, 416, 458, 508, 508, 521, 521, 524, 526, 549, 571, 611, 657, 657, 805], "ζ = 1/2": [81, 81, 120, 158, 174, 174, 219, 219, 299, 424, 424, 439, 507, 507, 510, 515, 515, 527, 550, 582, 619, 663, 663, 804], "ζ = 3/4*": [107, 107, 148, 161, 161, 169, 220, 220, 279, 420, 431, 431, 500, 503, 503, 511, 511, 526, 553, 589, 627, 669, 669, 804], "ζ = 1": [117, 117, 144, 155, 155, 192, 220, 220, 267, 412, 434, 434, 496, 501, 501, 511, 511, 526, 554, 592, 630, 672, 672, 804]}}, "density_of_states": {"bin_width_cm-1": 50, "percent_of_modes": [0, 2, 11, 11, 5, 4, 4, 3, 10, 11, 13, 9, 5, 7, 3, 2, 0]}, "mean_frequency_cm-1": 408, "mean_frequency_by_element_cm-1": {"Mg": 353, "Zn": 193, "Be": 618, "O": 476}, "debye_temperature_of_the_mean_frequency_K": 782, "widest_gap_cm-1": 59, "branch_groups": [{"branches": 9, "range_cm-1": [0, 323], "kinetic_energy_percent": {"Zn": 59, "Mg": 20, "O": 19}}, {"branches": 11, "range_cm-1": [382, 597], "kinetic_energy_percent": {"O": 79, "Mg": 10}}, {"branches": 4, "range_cm-1": [606, 805], "kinetic_energy_percent": {"Be": 55, "O": 40}}], "zero_point_energy_meV_per_atom": 75.8, "vibrational_free_energy_meV_per_atom": {"50 K": 76, "100 K": 75, "200 K": 68, "298 K": 54, "600 K": -21, "1000 K": -175}, "vibrational_entropy_J_per_K_mol_atoms": {"50 K": 0.8, "100 K": 3.5, "200 K": 10.1, "298 K": 16.3, "600 K": 30.7, "1000 K": 42.7}, "isochoric_heat_capacity_J_per_K_mol_atoms": {"50 K": 2.1, "100 K": 6.1, "200 K": 13.2, "298 K": 17.8, "600 K": 22.7, "1000 K": 24.1}, "isochoric_specific_heat_at_298_K_J_per_g_K": 0.625, "mean_on_site_force_constant_N_per_m": {"Mg": 209, "Zn": 193, "Be": 215, "O": 233}, "rms_displacement_along_one_axis_at_298_K_Å": {"Mg": 0.078, "Zn": 0.078, "Be": 0.077, "O": 0.075}, "rms_displacement_along_one_axis_at_0_K_Å": {"Mg": 0.05, "Zn": 0.041, "Be": 0.059, "O": 0.052}, "rms_displacement_by_axis_at_298_K_Å": {"Mg": {"c": 0.082, "perpendicular to c": 0.075}, "Zn": {"c": 0.078, "perpendicular to c": 0.078}, "Be": {"c": 0.079, "perpendicular to c": 0.076}, "O": {"c": 0.078, "perpendicular to c": 0.073}}}, "ground_state": {"method": "r²SCAN", "program": "dft", "energy_above_hull_meV_per_atom": 76, "magnetic_order": "none"}, "notes_on_the_results": {"notes": ["The zone's boundary is listed only where a wave doubles the cell. The softest mode there has 65% of its kinetic energy on Zn, 21% on O and 14% on Mg."]}, "run_times": {"this_property": ["r²SCAN single point, 11 runs (8 atoms, 256 k-points): 12 to 19 s each on 4 vCPUs (AMD EPYC), summing to 3.2 min.", "r²SCAN single point, 67 runs: from 8 s (16 atoms, 128 k-points) to 26 s (32 atoms, 64 k-points) on 16 vCPUs (AMD EPYC), summing to 18 min.", "r²SCAN DFPT permittivity and Born charges with their ground state (8 atoms, 200 k-points, further k-points of its own for the field's response): 12 s on 4 vCPUs (Intel Xeon 6975P-C).", "phonopy, phonon spectrum and thermal properties from given force constants (8 atoms): 3 s on 4 vCPUs (AMD EPYC).", "phonopy, phonon density of states from given force constants (8 atoms): 3 s on 4 vCPUs (AMD EPYC).", "phonopy, phonon dispersion from given force constants (8 atoms): 2 s on 4 vCPUs (AMD EPYC).", "Together these used 5.0 vCPU-hours."]}}